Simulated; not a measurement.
{"material": "V(110) on ZrO₂(210) (polar orthorhombic hafnia structure)", "family": "metal films on oxides and halides", "design": {"metal": "V(110)", "substrate": "o-ZrO2(210)"}, "interface": "V(110) on ZrO₂(210) (polar orthorhombic hafnia structure)", "metal_structure": "bcc", "model": "A clean film on a clean face, at 0 K. It is strained to a common cell with at least six of its atoms to a layer, and never to a smaller one or a multiple of that, even where the two lattices match, so it usually meets the face at many different sites. The work of adhesion is the work to part them, or twice the metal's surface energy if that is less. The contact angle follows from it by the Young–Dupré equation.", "method": "r²SCAN+rVV10 with PAW at 450 eV, in the DFT code. The learned potential PET-MAD searched for the face's reconstruction and the film's placing, and DFT relaxed the lowest that it found, with the ceramic's lower half held and the film's outer layers rigid. There is no dipole correction. Each material's crystal and surface energy, and an insulator's band edges, were calculated once beforehand, and aren't among this design's timed runs.", "check_against_measurements": {"summary": "The work of adhesion was compared with published wetting, mostly read at second hand (Harding 1970, Ogino 1973, Li 1992, Gladkikh 2015, and others). Nearly all is of liquid drops, whose works were divided by 0.78, the median ratio of the liquids' measured tensions to the calculated surface energies. On 46 pairs, changes were 0.73 J/m² off, against 0.84 for predicting none, but changes of substrate alone were no better than predicting none, and Fe, Co and Ni on silica came out about 1 J/m² too low. So the least change is supported only for a change of metal. A single contact angle, fitted to all pairs, does better, at 0.60. Pairs that reacted in the laboratory were left out, though some are allowed here, such as Ti on MgO. The angle was not scored, and the height and the barrier are unchecked. Three pairs that were found later, on Y₂O₃ and BaTiO₃, were missed by 0.4 to 0.6 J/m², and leave those figures nearly as they are. Only 16 of the listed crystals were compared, so the rest are unchecked, as are films of Sb, Bi and compounds.", "properties": {"work of adhesion": {"bar": "missed, with an error in a change of 0.73 J/m² where at most 0.45 was allowed, and 73% of signs right where 80% were needed", "least_change_taken_as_resolved": "0.8 J/m²"}}, "failed": {"a work of adhesion's change between two substrates": "an error in a change of 0.68 J/m², against a bar of 0.45 and 0.60 for predicting no change"}}, "work_of_adhesion_J_per_m2": 2.17, "work_to_part_J_per_m2": 2.17, "work_to_part_before_sides_relax_J_per_m2": 3.93, "work_to_part_by_PET_MAD_J_per_m2": 1.96, "given_back_as_sides_relax_J_per_m2": {"film": 0.34, "ceramic": 1.42}, "contact_angle_degrees": 105, "metal_surface_energy_J_per_m2": 2.92, "ceramic_surface_energy_mean_of_both_faces_J_per_m2": 1.75, "first_layer_above_highest_ceramic_atom_angstrom": 1.32, "first_layer_to_nearest_ceramic_atom": {"V–O": {"least_angstrom": 2.04, "mean_angstrom": 2.21, "film_atoms": 9, "film_atoms_near_the_least": 8, "near_means_within_angstrom": 0.35}, "V–Zr": {"least_angstrom": 2.62, "mean_angstrom": 3.02, "film_atoms": 9, "film_atoms_near_the_least": 3, "near_means_within_angstrom": 0.35}}, "in_the_top_angstrom_of_a_cell_of_the_bare_face": "4 O and 2 Zr", "area_angstrom2": 58.0, "film_principal_strains": [0.0405, -0.0104], "angle_as_laid_between_film_shortest_in_plane_bond_and_face_shortest_repeat_degrees": 29.3, "k_mesh": [5, 2, 1], "electron_barrier_with_HSE06_edges_eV": 1.15, "ceramic_HSE06_gap_on_its_mesh_eV": 5.52, "barrier_range_over_the_middle_atoms_eV": 0.74, "barrier_definition": "The bulk's HSE06 conduction edge, lined up on the electrostatic potential at the slab's middle atoms, less the slab's r²SCAN+rVV10 Fermi level. The range is the span of those atoms' line-ups. That span is between single sites of a thin, relaxed slab, and isn't the mean's error. In 173 test designs the innermost atoms alone moved the mean by at most about 0.25 eV.", "bulk_HSE06_and_r2SCAN_edges_seconds_on_16_CPUs": 137, "crystals": ["ZrO₂ is indexed in Pca21, with a = 5.271 Å, b = 5.061 Å, c = 5.084 Å, as DFT relaxed it. It started from the Materials Project's entry mp-556605, which PET-MAD relaxed first."], "structure_relaxed_by_PET_MAD": {"cell_angstrom": [[0.0, 5.084, 0.0], [-11.413, 0.0, 0.0], [0.0, 0.0, 27.678]], "elements": ["O", "Zr", "Zr", "O", "O", "O", "O", "O", "O", "Zr", "Zr", "O", "O", "Zr", "Zr", "O", "O", "O", "O", "O", "O", "Zr", "Zr", "O", "O", "Zr", "Zr", "O", "O", "O", "O", "O", "O", "Zr", "Zr", "O", "O", "Zr", "Zr", "O", "O", "O", "O", "O", "O", "Zr", "Zr", "O", "V", "V", "V", "V", "V", "V", "V", "V", "V", "V", "V", "V", "V", "V", "V", "V", "V", "V", "V", "V", "V", "V", "V", "V", "V", "V", "V", "V", "V", "V", "V", "V", "V", "V", "V", "V"], "positions_angstrom": [[-1.14, 0.905, 5.537], [-11.19, 2.089, 6.309], [-5.427, 0.148, 6.143], [-6.975, 1.186, 5.5], [-3.834, 1.357, 6.306], [-3.708, 3.948, 6.546], [-9.582, 0.937, 6.485], [-9.53, 3.463, 6.622], [-6.193, 3.498, 6.89], [-7.883, 2.297, 6.917], [-2.206, 0.11, 7.046], [-0.918, 3.475, 7.254], [-5.745, 0.954, 7.963], [-4.341, 2.63, 7.973], [-9.827, 4.919, 8.22], [-0.275, 0.998, 8.043], [-8.247, 1.211, 8.626], [-8.144, 3.771, 8.846], [-2.832, 1.285, 8.72], [-2.765, 3.809, 9.026], [-10.61, 3.28, 9.332], [-1.084, 2.549, 9.271], [-6.64, 0.007, 9.559], [-5.507, 3.253, 9.575], [-10.095, 0.758, 10.204], [-8.878, 2.519, 10.332], [-2.996, 0.017, 10.596], [-4.893, 0.745, 10.623], [-1.313, 1.23, 10.862], [-1.28, 3.768, 11.323], [-7.341, 1.241, 11.112], [-7.333, 3.787, 11.318], [-3.798, 3.414, 11.893], [-5.678, 2.486, 11.608], [-11.088, 0.0, 11.718], [-9.975, 3.339, 11.907], [-3.042, 0.798, 12.63], [-1.936, 2.455, 12.879], [-7.501, 5.066, 13.066], [-9.364, 0.741, 12.721], [-5.781, 1.049, 13.329], [-6.128, 3.508, 13.514], [-0.355, 1.18, 13.325], [-0.377, 3.523, 14.376], [-8.767, 3.877, 14.63], [-10.043, 2.348, 13.74], [-4.344, 4.69, 13.633], [-3.121, 3.08, 14.558], [-11.876, 6.9, 15.808], [-10.653, 4.641, 15.764], [-9.069, 7.542, 16.16], [-14.486, 6.58, 15.867], [-13.188, 4.18, 15.776], [-17.108, 6.051, 15.818], [-15.715, 8.86, 16.138], [-19.536, 5.248, 15.96], [-18.063, 8.361, 15.531], [-11.237, 8.435, 17.875], [-10.033, 6.138, 17.966], [-8.693, 3.958, 17.995], [-13.744, 7.873, 17.898], [-12.516, 5.595, 17.89], [-16.335, 7.372, 17.935], [-15.034, 5.141, 17.971], [-18.806, 6.78, 17.971], [-17.596, 4.551, 17.948], [-11.877, 7.056, 20.074], [-10.609, 4.796, 20.074], [-9.341, 7.621, 20.074], [-14.414, 6.491, 20.074], [-13.146, 4.232, 20.074], [-16.95, 5.926, 20.074], [-15.682, 8.751, 20.074], [-19.486, 5.361, 20.074], [-18.218, 8.186, 20.074], [-11.243, 8.468, 22.178], [-9.975, 6.209, 22.178], [-8.707, 3.949, 22.178], [-13.78, 7.904, 22.178], [-12.512, 5.644, 22.178], [-16.316, 7.339, 22.178], [-15.048, 5.079, 22.178], [-18.852, 6.774, 22.178], [-17.584, 4.514, 22.178]]}, "structure_relaxed_by_DFT": {"cell_angstrom": [[0.0, 5.084, 0.0], [-11.413, 0.0, 0.0], [0.0, 0.0, 27.678]], "elements": ["O", "Zr", "Zr", "O", "O", "O", "O", "O", "O", "Zr", "Zr", "O", "O", "Zr", "Zr", "O", "O", "O", "O", "O", "O", "Zr", "Zr", "O", "O", "Zr", "Zr", "O", "O", "O", "O", "O", "O", "Zr", "Zr", "O", "O", "Zr", "Zr", "O", "O", "O", "O", "O", "O", "Zr", "Zr", "O", "V", "V", "V", "V", "V", "V", "V", "V", "V", "V", "V", "V", "V", "V", "V", "V", "V", "V", "V", "V", "V", "V", "V", "V", "V", "V", "V", "V", "V", "V", "V", "V", "V", "V", "V", "V"], "positions_angstrom": [[-1.14, 0.905, 5.537], [-11.19, 2.089, 6.309], [-5.427, 0.148, 6.143], [-6.975, 1.186, 5.5], [-3.834, 1.357, 6.306], [-3.708, 3.948, 6.546], [-9.582, 0.937, 6.485], [-9.53, 3.463, 6.622], [-6.193, 3.498, 6.89], [-7.883, 2.297, 6.917], [-2.206, 0.11, 7.046], [-0.918, 3.475, 7.254], [-5.745, 0.954, 7.963], [-4.341, 2.63, 7.973], [-9.827, 4.919, 8.22], [-0.275, 0.998, 8.043], [-8.247, 1.211, 8.626], [-8.144, 3.771, 8.846], [-2.832, 1.285, 8.72], [-2.765, 3.809, 9.026], [-10.61, 3.28, 9.332], [-1.084, 2.549, 9.271], [-6.64, 0.007, 9.559], [-5.507, 3.253, 9.575], [-10.106, 0.77, 10.171], [-8.885, 2.517, 10.371], [-3.002, -0.002, 10.634], [-4.875, 0.754, 10.555], [-1.32, 1.195, 10.807], [-1.273, 3.748, 11.362], [-7.35, 1.256, 11.041], [-7.306, 3.798, 11.326], [-3.818, 3.43, 11.942], [-5.674, 2.464, 11.62], [-11.091, 0.019, 11.705], [-9.915, 3.408, 11.95], [-3.076, 0.812, 12.638], [-1.961, 2.438, 12.957], [-7.57, 5.014, 13.073], [-9.326, 0.848, 12.66], [-5.817, 0.952, 13.087], [-6.138, 3.429, 13.559], [-0.333, 1.232, 13.22], [-0.374, 3.522, 14.474], [-8.796, 3.961, 14.637], [-10.05, 2.371, 13.8], [-4.402, 4.69, 13.671], [-3.071, 3.161, 14.616], [-11.828, 6.983, 15.964], [-10.599, 4.697, 15.844], [-8.982, 7.598, 16.186], [-14.453, 6.624, 15.933], [-13.14, 4.299, 15.854], [-16.988, 5.996, 16.103], [-15.644, 8.897, 16.184], [-19.489, 5.301, 16.0], [-17.96, 8.358, 15.577], [-11.175, 8.492, 17.934], [-9.956, 6.185, 18.0], [-8.632, 4.02, 18.066], [-13.683, 7.939, 17.979], [-12.453, 5.648, 17.944], [-16.26, 7.407, 18.042], [-14.96, 5.19, 18.044], [-18.777, 6.838, 18.012], [-17.525, 4.595, 18.008], [-11.808, 7.107, 20.069], [-10.54, 4.847, 20.069], [-9.272, 7.672, 20.069], [-14.344, 6.542, 20.069], [-13.076, 4.282, 20.069], [-16.881, 5.977, 20.069], [-15.613, 8.801, 20.069], [-19.417, 5.412, 20.069], [-18.149, 8.236, 20.069], [-11.174, 8.519, 22.173], [-9.906, 6.259, 22.173], [-8.638, 4.0, 22.173], [-13.71, 7.954, 22.173], [-12.442, 5.694, 22.173], [-16.247, 7.389, 22.173], [-14.979, 5.129, 22.173], [-18.783, 6.824, 22.173], [-17.515, 4.564, 22.173]]}, "notes_on_the_results": {"warnings": ["The ceramic's top, from which the height is taken, is at its highest O, and 0.24 Å above the bare face's. Of the atoms in its outer 1 Å, 4 of 4 O have risen by 0.15 to 0.87 Å and 1 of 2 Zr has risen by 0.11 Å. The rest have kept their heights within 0.1 Å."]}, "run_times": ["search of a film's placings with PET-MAD (84 atoms): 103 s on 16 vCPUs (AMD EPYC).", "r²SCAN+rVV10 relaxation of a slab, 5 runs (36 to 84 atoms): 73 to 316 s each on 16 vCPUs (AMD EPYC, Intel Xeon).", "r²SCAN+rVV10 levels of a slab (84 atoms): 34 s on 16 vCPUs (AMD EPYC)."]}